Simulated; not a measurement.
{"title": "Infrared bands before and after a step. H₂O(g) → OH* + H*, at the two atoms of one dimer (bare Ge and bare Ge) on otherwise H-covered Si(001)-2×1", "sort": "dissociative adsorption", "process": "epitaxy on Si from the vapour, or its doping, pretreatment or contamination", "equation": "H₂O(g) → OH* + H*", "surface": "H-covered Si(001)-2×1: rows of dimers, eight to a cell. Each dangling bond bears H, except at the reacting site. The site is the two atoms of one dimer (Ge and Ge), which are bare. What it costs to uncover a site isn't counted. In the equation, * marks a group on the surface.", "molecules": ["water"], "series": [{"series": "dissociative adsorption, as the reaction changes (crystal: Si; face: (001)-2×1; cover of the other sites: H; at the two atoms of one dimer (bare Ge and bare Ge))", "what_changes": "the reaction", "here": "H₂O(g) → OH* + H*"}, {"series": "dissociative adsorption, as the site's atoms change (reaction: H₂O(g) → OH* + H*; crystal: Si; face: (001)-2×1; cover of the other sites: H; site: the two atoms of one dimer)", "what_changes": "the site's atoms", "here": "at the two atoms of one dimer (bare Ge and bare Ge)"}, {"series": "dissociative adsorption, as the cover of the other sites changes (reaction: H₂O(g) → OH* + H*; crystal: Si; face: (001)-2×1; at the two atoms of one dimer (bare Ge and bare Ge))", "what_changes": "the cover of the other sites", "here": "H"}], "method": {"structures": "The slab has 7 atomic layers, and was built at the bulk's r²SCAN+rVV10 lattice constants. Its lowest two layers are held, as is the underside's ending of H. The top's reconstruction and cover were chosen, and weren't tested against others. A learned potential (or in a few steps a rule) proposed the step's product, and r²SCAN+rVV10 in our DFT code relaxed it and the surface before the step. Lower forms may exist. The periodic cell is 15.37 by 15.37 Å at 90°, with about 10 Å of vacuum along z. For this record each method relaxed all but the 64 held atoms again, in that same cell, by our quasi-Newton optimiser on VASP's forces, to 0.015 eV/Å unless a doubt says otherwise.", "dft": "Plane-wave PAW DFT in VASP 6.6.1, with a cutoff of 520 eV, the single k-point (0.25, 0.25), Gaussian smearing of 0.02 eV, a dipole correction, and no spin unless a note says so. A value is r²SCAN+rVV10's unless it names another method.", "vibrations": "Each method's force constants are from central differences of its forces, at ±0.03 Å, or ±0.015 Å for an H on C, N, O, F or another H. Only the atoms whose positions are listed move: the added and the reacting groups, some other groups whose bond to H the step stretches, shortens or turns, and some of the atoms that hold them. The others are held in place, and atoms that a translation of the slab relates share their constants.", "bands": "A band gathers nearby modes with one assignment, and gives their summed intensity and their mean wavenumber, weighted by the intensities of r²SCAN+rVV10's modes. Another method's modes, and those with every moving H replaced by D, are matched by overlap, and left out where that is poor. Modes under 300 cm⁻¹ aren't given, nor the slab's own, nor most that are dark because like groups move out of phase. A band's coupling is the kinetic energy that the held neighbours would have as free masses, as a share of its own. It's stated from 4%, where the band is less sure, and the band is left out from 8%, or from 30% for a ligand's own motion. Some that are given still lie among the slab's own phonons, and would mix with them.", "assignments": "Our code makes the assignments, by each bond's share of the potential energy and the bends' kinetic energies. Shares are rough for bends, and for bonds in a ring or a bridge, so a name with a share under half is unsure too. “On” lists a group's bonded neighbours, and a dash says nothing of a bond's order. A force constant is the Cartesian one between the bond's two atoms, along the bond, and not a valence one.", "intensities": "An intensity is the usual double-harmonic one, per mole of cells, for only the named directions of the field. The normal one is from the slope of the whole cell's dipole, so it includes the slab's screening, and is that for a field in the vacuum. That slope is found from the forces in fields of ±0.1 V/Å. The in-plane one sums both directions, from PBEsol's Born charges by perturbation theory, with no dipole correction. These are rough on so few k-points, and what their sum misses zero by is taken off the slab's own heavy atoms. ", "anharmonicity": "“With anharmonicity” is an estimate for stretches of H, which takes each bond as a Morse oscillator whose exponent is from DFT's forces at ±0.06 Å, with one exponent for all of a carbon's H. It's rough for hydrogen-bonded groups."}, "known_errors": ["Against 31 measured bands of groups on semiconductors, r²SCAN+rVV10's wavenumbers (with anharmonicity for stretches of H, and otherwise harmonic) are a median 0.6% off, or 12 cm⁻¹, with 12 too high. 30 are within 6%, and the worst is 7% off. Of 23 differences of 20 cm⁻¹ or more between like bands, 23 have the right sign, and their median error is 30%. That passed our marks, which were a median of 2.5%, nine in ten within 6%, four signs in five, and differences to 50%.", "Intensities weren't checked on surfaces. In 21 measured bands of 8 small gases, r²SCAN+rVV10's are a median 18% off, and lie between 0.7 and 1.6 times the measured ones, which are themselves unsure by 10 to 20%.", "On 10 structures, letting one more shell of atoms move moved the bands above 1200 cm⁻¹ by a median of under 0.1% (at most 0.9%), and moved or split the lower ones by a median 0.7% (at most 7.4%). The former's intensities of over 10 km/mol changed by a median of under 1% (at most 87%).", "On 10 structures, a cutoff of 800 eV with finer grids (or on a metal a finer k-mesh and semicore shells) moved the bands above 1200 cm⁻¹ by a median 0.4% (at most 0.9%), and moved or split the lower ones by a median 0.2% (at most 2.1%). The former's intensities of over 10 km/mol changed by a median 3% (at most 25%).", "Wavenumbers are unscaled, and are for this one structure at rest, with its periodic images moving in phase. Overtones, Fermi resonances, line widths, temperature, other conformers and sites, and coupling to groups that are held are all left out."], "after_the_step": {"moving_atoms": "Ge₂H₂O", "modes_given": "6 of 15", "bands": [{"assignment": "O–H stretch of OH on Ge", "at": "O159", "modes": 1, "harmonic_per_cm": {"r²SCAN+rVV10": 3780, "rev-vdW-DF2": 3653, "PBEsol": 3685}, "with_anharmonicity_per_cm": 3593, "harmonic_with_D_per_cm": 2752, "normal_intensity_km_per_mol": {"r²SCAN+rVV10": 16, "rev-vdW-DF2": 15, "PBEsol": 16}, "in_plane_intensity_km_per_mol": {"PBEsol": 27}, "bond_Å": {"r²SCAN+rVV10": 0.963, "rev-vdW-DF2": 0.974, "PBEsol": 0.974}, "force_constant_eV_per_Å2": 49.5}, {"assignment": "Ge–H stretch of GeH on Ge and two Si", "at": "Ge12", "modes": 1, "harmonic_per_cm": {"r²SCAN+rVV10": 2074, "rev-vdW-DF2": 1980, "PBEsol": 2012}, "with_anharmonicity_per_cm": 1993, "harmonic_with_D_per_cm": 1476, "normal_intensity_km_per_mol": {"r²SCAN+rVV10": 26, "rev-vdW-DF2": 25, "PBEsol": 21}, "in_plane_intensity_km_per_mol": {"PBEsol": 44}, "bond_Å": {"r²SCAN+rVV10": 1.538, "rev-vdW-DF2": 1.553, "PBEsol": 1.546}, "force_constant_eV_per_Å2": 15.2}, {"assignment": "bend of OH on Ge", "at": "O159", "modes": 1, "harmonic_per_cm": {"r²SCAN+rVV10": 913, "rev-vdW-DF2": 887, "PBEsol": 883}, "harmonic_with_D_per_cm": 679, "normal_intensity_km_per_mol": {"r²SCAN+rVV10": 34, "rev-vdW-DF2": 31, "PBEsol": 34}, "in_plane_intensity_km_per_mol": {"PBEsol": 150}}, {"assignment": "Ge–O stretch of OH on Ge", "at": "O159", "modes": 1, "harmonic_per_cm": {"r²SCAN+rVV10": 643, "rev-vdW-DF2": 608, "PBEsol": 627}, "harmonic_with_D_per_cm": 630, "normal_intensity_km_per_mol": {"r²SCAN+rVV10": 27, "rev-vdW-DF2": 24, "PBEsol": 25}, "in_plane_intensity_km_per_mol": {"PBEsol": 35}, "bond_Å": {"r²SCAN+rVV10": 1.807, "rev-vdW-DF2": 1.823, "PBEsol": 1.807}, "force_constant_eV_per_Å2": 18.6}, {"assignment": "bend of GeH on Ge and two Si", "at": "Ge12", "modes": 1, "harmonic_per_cm": {"r²SCAN+rVV10": 573, "rev-vdW-DF2": 542, "PBEsol": 541}, "harmonic_with_D_per_cm": 408, "normal_intensity_km_per_mol": {"r²SCAN+rVV10": 0.0, "rev-vdW-DF2": 0.0, "PBEsol": 0.0}, "in_plane_intensity_km_per_mol": {"PBEsol": 400}}, {"assignment": "bend of GeH on Ge and two Si", "at": "Ge12", "modes": 1, "harmonic_per_cm": {"r²SCAN+rVV10": 535, "rev-vdW-DF2": 506, "PBEsol": 511}, "harmonic_with_D_per_cm": 383, "normal_intensity_km_per_mol": {"r²SCAN+rVV10": 0.5, "rev-vdW-DF2": 0.6, "PBEsol": 0.3}, "in_plane_intensity_km_per_mol": {"PBEsol": 220}}], "agreement": "rev-vdW-DF2's wavenumbers lie a mean 4.5% below r²SCAN+rVV10's, and it agrees on the order of 3 of 3 pairs of bands 20 to 200 cm⁻¹ apart. PBEsol's wavenumbers lie a mean 3.6% below r²SCAN+rVV10's, and it agrees on the order of 3 of 3 pairs of bands 20 to 200 cm⁻¹ apart.", "positions_Å": "Ge11 8.36 7.69 13.74; Ge12 10.87 7.69 13.78; O159 7.62 7.81 15.39; H160 11.42 7.69 15.22; H161 7.74 6.99 15.88"}, "difference_spectrum": {"about": "r²SCAN+rVV10's harmonic spectrum of the moving groups alone, after the step less before, for a field along the normal, with Gaussian lines 20 cm⁻¹ wide at half height. These are its largest peaks above 980 cm⁻¹ that come from the bands given, each as the km/mol of one line of the same height. A band that only shifts makes a loss beside a gain, though one of the two can be too low or too weak to be listed. Gases aren't included. Nor are any groups that were held, whose intensities can change by as much or more, as an adsorbate screens or turns them.", "peaks": [{"per_cm": 3780, "gain": 16, "mostly": "O–H stretch of OH on Ge"}, {"per_cm": 2074, "gain": 26, "mostly": "Ge–H stretch of GeH on Ge and two Si"}]}, "notes": ["No bands were calculated before the step, where the reacting site has only bare atoms."], "run_times": ["r²SCAN+rVV10 relaxation in VASP, after a rough warm-up in PBEsol (161 atoms): 1,062 s on 32 vCPUs (Intel Xeon).", "r²SCAN+rVV10 force constants and dipole derivatives by finite differences in VASP, after a rough warm-up in PBEsol, 2 runs (161 atoms): 3,435 to 11,327 s each on 32 vCPUs (AMD EPYC, Intel Xeon).", "r²SCAN+rVV10 forces in two fields along the normal in VASP, after a rough warm-up in PBEsol (161 atoms): 1,112 s on 32 vCPUs (AMD EPYC).", "rev-vdW-DF2 relaxation in VASP, after a rough warm-up in PBEsol (161 atoms): 1,804 s on 16 vCPUs (AMD EPYC).", "rev-vdW-DF2 force constants and dipole derivatives by finite differences in VASP, after a rough warm-up in PBEsol (161 atoms): 13,403 s on 16 vCPUs (AMD EPYC).", "rev-vdW-DF2 forces in two fields along the normal in VASP, after a rough warm-up in PBEsol (161 atoms): 880 s on 16 vCPUs (AMD EPYC).", "PBEsol relaxation in VASP, after a rough warm-up in PBEsol (161 atoms): 587 s on 16 vCPUs (Intel Xeon).", "PBEsol force constants and dipole derivatives by finite differences in VASP, after a rough warm-up in PBEsol (161 atoms): 4,397 s on 16 vCPUs (AMD EPYC).", "PBEsol Born charges by perturbation theory in VASP, after a rough warm-up in PBEsol (161 atoms): 4,016 s on 16 vCPUs (Intel Xeon).", "PBEsol forces in two fields along the normal in VASP, after a rough warm-up in PBEsol (161 atoms): 660 s on 16 vCPUs (AMD EPYC)."]}